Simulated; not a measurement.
{"formula": "KPbInBr6", "space_group": "P-31c", "property": "relaxed structure and formation energy", "method": {"name": "r²SCAN+rVV10", "program": "dft"}, "notes": ["A learned potential took the relaxation's first steps, and DFT finished it. No distortion of lower symmetry was looked for, except any that an order of spins or orbitals brings, so the crystal may be unstable against one.", "The values with spin–orbit coupling rest on a further run, with no atom moved. All the others leave it out. In our tests on four compounds of Pb, formation energies lay 0.12 eV per atom below measured enthalpies on average without the coupling, and 0.03 below with it.", "The hull is built from a list of measured and predicted phases of these elements, in the same method. Most of those were relaxed by a learned potential and then loosely by DFT, which in a few left the potential's cell as it was.", "Without spin–orbit coupling, which lowers free atoms of Tl, Pb, Bi and Po, the cohesive energy is too high.", "The formation energy is relative to bcc K, fcc Pb, fcc In and solid Br₂.", "Our list of phases has no other structure of this formula, so none was compared.", "Without spin–orbit coupling, the gap in r²SCAN+rVV10 of a halide of Tl or Pb is typically about 10% too narrow."], "structure": {"cell": {"a": 7.445, "c": 13.288}, "sites": [["K", "2b", 0, 0, 0], ["Pb", "2c", "1/3", "2/3", 0.25], ["In", "2d", "2/3", "1/3", 0.25], ["Br", "12i", 0.0341, 0.3823, 0.6305]], "relaxed_in": "r²SCAN+rVV10", "before_relaxation": {"source": "a calculated one from the Alexandria database", "space_group": "P-31c", "cell": {"a": 7.55, "c": 14.112}, "sites": [["K", "2b", 0, 0, 0], ["Pb", "2c", "1/3", "2/3", 0.25], ["In", "2d", "2/3", "1/3", 0.25], ["Br", "12i", 0.0332, 0.3832, 0.6361]]}}, "values": {"formation_energy_eV_per_atom": -1.22, "energy_above_hull_meV_per_atom": 32, "cohesive_energy_eV_per_atom": 2.95, "band_gap_eV": 3.11, "gap_is_direct": false, "least_direct_gap_eV": 3.23, "density_g_per_cm3": 4.38, "volume_Å3_per_atom": 35.43, "magnetic_order": "none", "formation_energy_with_spin_orbit_eV_per_atom": -1.187, "band_gap_with_spin_orbit_eV": 3.05, "least_direct_gap_with_spin_orbit_eV": 3.16, "dimensions_of_bonding": 3, "is_polar": false, "nearest_neighbours_Å": {"In–Br": 2.69, "Pb–Br": 3.02, "K–Br": 3.23}, "neighbours": {"K": "6 Br at 3.23 Å [KBr₆ octahedron, angles 86 to 94°]", "Pb": "6 Br at 3.02 Å [PbBr₆ octahedron, angles 77 to 95°]", "In": "6 Br at 2.69 Å [InBr₆ octahedron]", "Br": "1 In at 2.69 Å, 1 Pb at 3.02 Å and 1 K at 3.23 Å"}, "lowest_mixture_of_other_formulas": [{"formula": "KPb2Br5", "space_group": "P2_1/c", "share_of_atoms": 0.444, "formation_energy_eV_per_atom": -1.308, "structure_is_from": "the Materials Project"}, {"formula": "KInBr4", "space_group": "Pnna", "share_of_atoms": 0.333, "formation_energy_eV_per_atom": -1.342, "structure_is_from": "the Materials Project"}, {"formula": "InBr3", "space_group": "C2/m", "share_of_atoms": 0.222, "formation_energy_eV_per_atom": -1.007, "structure_is_from": "the Materials Project"}], "energy_above_that_mixture_meV_per_atom": 32}, "notes_on_the_results": {"notes": ["Through its 6 Br, Pb shares edges with 3 In. Through its 6 Br, In shares edges with 3 Pb. That count leaves out K.", "No moments survive from a start with parallel spins.", "The band gap is indirect, from a point near k = (0.33, 0, 0) to Γ. The least direct gap lies at a point near k = (0.26, −0.13, 0.04). Here k is in the reciprocal axes of the conventional cell."], "on_the_method": {"known_error": "On compounds with a large volume per atom in our tests, it missed measured formation enthalpies by 0.06 eV per atom and volumes by 1.7% on average. Its competing phases and elements may have used any of our builds. Put on one zero, their energies agreed within 0.13 meV per atom in nine of ten, but about one magnetic run in fifty ended in another state."}}, "run_times": {"relaxation_and_ground_state": ["The learned potential PET-MAD, first guess at the structure, which DFT may not use (18 atoms): 19 s on 4 vCPUs (Intel Xeon).", "r²SCAN+rVV10 single point, 2 runs (18 atoms): 14 s (12 k-points) and 26 s (18 k-points, spin-polarised) on 4 vCPUs (Intel Xeon).", "r²SCAN+rVV10 relaxation, 2 runs (18 atoms): 12 s (75 k-points, 2 steps) and 15 s (18 k-points, 7 steps) on 16 vCPUs (Intel Xeon).", "r²SCAN+rVV10 single point with band energies, 3 runs (18 atoms, 18 k-points): from 7 s (bands at 25 k-points) to 8 s (bands at 12 k-points) on 16 vCPUs (Intel Xeon), summing to 23 s.", "r²SCAN+rVV10+SOC single point with band energies (18 atoms, 12 k-points, bands at 11 k-points): 22 s on 16 vCPUs (Intel Xeon).", "Together these used 23 vCPU-minutes."]}}